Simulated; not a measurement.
{"formula": "Si3N4", "space_group": "Fd-3m", "property": "the gap and the moments in a hybrid functional", "method": {"name": "a hybrid functional, starting from the crystal as relaxed in r²SCAN", "program": "dft", "settings": {"hybrid": "r2SCAN0"}, "run_in": "r²SCAN0", "as_run": ["The DFT code calculated the crystal as relaxed in r²SCAN, with no atom moved, in r²SCAN0, which has 25% exact exchange at every range, with the rest of exchange and correlation from r²SCAN."], "in_general": "Bands and any moments are made self-consistent in the hybrid from the ground state's magnetic order, with atoms held and without spin–orbit coupling. The less a crystal screens, the more exact exchange it needs. In our tests against 125 nonmagnetic solids' measured gaps, HSE06 was mostly nearer where PBE0 gave under 5 eV, which averaged 0.5 too wide. PBE0 was nearer above. Beyond 6.5 eV both fell short. The DFT code gives the levels and the moments, and our own scripts find the band edges among them."}, "notes": ["The DFT code calculated the crystal as relaxed in r²SCAN, with no atom moved, in r²SCAN0, which has 25% exact exchange at every range, with the rest of exchange and correlation from r²SCAN."], "values": {"band_gap_by_r²SCAN0_in_eV": 5.89}, "structure": {"origin_choice": 2, "cell": {"a": 7.73}, "sites": [["Si", "8a", 0.125, 0.125, 0.125], ["Si", "16d", 0.5, 0.5, 0.5], ["N", "32e", 0.2574, 0.2574, 0.2574]], "relaxed_in": "r²SCAN", "starting_structure": "a calculated one from the Open Quantum Materials Database"}, "notes_on_the_results": {"notes": ["Band gap (r²SCAN0): 5.89 eV, indirect, from a point near k = (0.29, 0.29, 0) to Γ. The least direct gap is 5.92 eV, at Γ. r²SCAN's own gap is 4.03 eV, and its least direct gap is 4.05 eV. Here k is in the reciprocal axes of the conventional cell."]}, "run_times": {"this_calculation": ["r²SCAN0 single point with band energies (14 atoms, 4×4×4 k-mesh, bands at 1 k-point): 8 s on 16 vCPUs (AMD EPYC)."]}}